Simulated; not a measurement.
{"step": "cyclo[C(CH)CCHCHCH]* → cyclo[C(CH)CCCHCH]* + H*", "face": "IrSi(011)", "about": "Part of a network of reactions for the thermal atomic layer deposition of IrSi on itself. The slab was cut from the crystal at rev-vdW-DF2's lattice (a = 5.556, b = 3.295, c = 6.265 Å), and is 7.4 Å thick, with its lowest 50% of atoms held and Si outermost. In rev-vdW-DF2 it had the lowest surface energy, by only 1 to 3%, of 38 endings of 9 low-index faces that aren't polar, each in its smallest cell, at chemical potentials midway between those of the film's equilibria with its two neighbouring solids. In rev-vdW-DF2's tests of this slab with Cl, CO and an adatom, a finer k-mesh than the energies' moved an energy of adsorption by up to 0.03 eV (1.6%), and more held layers by 0.07 eV (4.1%), where the percentages are of those energies' mean size.", "method": "Plane-wave PAW DFT in our DFT code. rev-vdW-DF2 made the structures and vibrations, from starts that learned potentials proposed, and r²SCAN+rVV10, optB88-vdW and RPBE are single points on those structures. optB88-vdW is close kin to rev-vdW-DF2, so their agreement shows little, and RPBE has no dispersion, so it binds large fragments too weakly. A star marks what is adsorbed. Each fragment is alone in its cell on a clean face, where a film that grows is crowded and rough. Energies are electronic, with no zero-point energy unless they say so. The slab is Ir48Si48, with its lowest 48 atoms held, in a cell of 1.57 nm² by 25 Å, with a dipole correction. Its k-mesh is 2×2 shifted for structures and 2×2 shifted for energies, which are extrapolated from a Gaussian smearing of 0.2 eV. Each energy had a search for lower electronic states. rev-vdW-DF2's also tested for a magnet, and the other methods have spin only where it found one. Wavenumbers are with the slab held still, so by the reduced mass the stretch of a bond to one of its atoms is too low, by up to about half where that atom is much the lighter. Reactants and products are each at their lowest found, and apart, from runs that aren't among those timed here. Atoms count as bonded within 1.22 times the sum of their covalent radii plus 0.1 Å, and hollows of different stacking aren't told apart.", "search": "The learned potential PET-MAD began 18 scans and 40 guesses with the bonds half made, and refined the lowest, which it also tried at 24 other places. Another learned potential climbed from 32 copies of the lowest tops. DFT tried 4 of the lowest paths, and a lower one may exist. Moves between sites and conformers are taken to be faster than the step. One calculator jumped between all these structures, which is the likely cause of any warning on its trajectory's energy.", "known_errors": ["Against 15 barriers of small molecules on Ru, Rh, Ir and NiAl, derived from measurements (three are those of functionals that match molecular beams, one of them RPBE), the mean absolute error was 0.41 eV (46% of the mean size) in rev-vdW-DF2, 0.50 (55%) in r²SCAN+rVV10, 0.35 (39%) in optB88-vdW and 0.16 (18%) in RPBE. On average rev-vdW-DF2 put the 7 from the gas 0.56 eV (77%) too low, the 5 splittings on the surface 0.29 eV (31%) too low and the 3 recombinations 0.28 eV (22%) too high. In rev-vdW-DF2, 29 differences between them of over 0.2 eV (0.87 on average) were 58% off, and 86% had the right sign. So rev-vdW-DF2 missed our pass mark (0.2 eV and 25%, with differences under 50% off and 85% right in sign). RPBE met it. Trends between faces are barely tested. No measured case had a halogen, a precursor or a large ligand, or was on Mo or a silicide.", "A random 162 steps were searched again on PET-MAD alone, about three times as hard and from another seed. In rev-vdW-DF2 its top was over 0.1 eV lower (about 14% of a typical barrier) in 24, and that much higher in 11. Only 10 of the lower ones were converged saddles that lead to the products, and those were at most 0.5 eV lower.", "As a test of the program alone, VASP made r²SCAN+rVV10 single points on the same structures for 1099 steps of smaller fragments without spin. Its barriers differed from our DFT code's by a mean 0.004 eV (0.6% of their mean size), and by at most 0.03."], "outcome": "The top is a saddle that was converged on DFT's forces, with a negative curvature along its mode. DFT relaxations from its two sides gave the structures before and after it. Those could stop at 0.05 eV/Å, so either may be a shelf and no true minimum.", "top_above_the_reactants_eV": {"rev-vdW-DF2": 1.22, "r²SCAN+rVV10": 1.4, "optB88-vdW": 1.2, "RPBE": 1.36, "range": "0.20 eV, 15% of their mean size (0.20 eV without RPBE)"}, "reaction_energy_eV": {"rev-vdW-DF2": 0.14, "r²SCAN+rVV10": 0.08, "optB88-vdW": 0.17, "RPBE": 0.32, "range": "0.24 eV, 135% of their mean size (0.09 eV without RPBE)", "signs": "agree"}, "rates": {"about": "By transition-state theory, at kT/h over the highest in free energy of the top and the two sides, with no tunnelling, diffusion or count of equivalent paths. Where two fragments meet, a constant is per site, and is to be multiplied by both coverages. The adsorbate's atoms vibrate harmonically on a rigid slab, with imaginary modes and those under 50 cm⁻¹ raised to that, which understates the entropy of what is loosely bound.", "°C": [200, 300, 400], "forward": {"rev-vdW-DF2_zero_point_change_to_the_top_eV": -0.2, "rev-vdW-DF2_prefactor_over_the_top_at_300_°C_per_s": "4.3e+12", "log10_rate_constant_per_s": {"rev-vdW-DF2": [1.6, 3.6, 5.0], "r²SCAN+rVV10": [-0.2, 2.1, 3.7], "optB88-vdW": [1.9, 3.8, 5.2], "RPBE": [0.1, 2.3, 3.9], "range": [2.1, 1.7, 1.5], "range_without_RPBE": [2.1, 1.7, 1.5]}}, "backward": {"rev-vdW-DF2_zero_point_change_to_the_top_eV": -0.08, "rev-vdW-DF2_prefactor_over_the_top_at_300_°C_per_s": "6.7e+12", "log10_rate_constant_per_s": {"rev-vdW-DF2": [2.1, 4.0, 5.3], "r²SCAN+rVV10": [-0.4, 2.0, 3.6], "optB88-vdW": [2.6, 4.5, 5.7], "RPBE": [2.5, 4.4, 5.7], "range": [3.0, 2.5, 2.1], "range_without_RPBE": [3.0, 2.5, 2.1]}}}, "in_rev-vdW-DF2": {"apart": {"cyclo[C(CH)CCHCHCH]*": "C to 1 Ir and 1 Si (×2)", "cyclo[C(CH)CCCHCH]*": "C to 1 Si; C to 2 Ir; C to 1 Ir and 1 Si", "H*": "H to 1 Ir"}, "along_the_path": {"before": {"eV_against_the_top_on_the_structures_mesh": -1.14, "parting_C5–H6_Å": 1.1, "bonded": "C to 1 Si; C to 1 Ir and 1 Si; C to 1 Ir"}, "top": {"eV_against_the_top_on_the_structures_mesh": 0.0, "parting_C5–H6_Å": 1.63, "bonded": "C to 1 Si; C to 1 Ir and 1 Si; C to 1 Ir; H to 1 Ir"}, "after": {"eV_against_the_top_on_the_structures_mesh": -0.67, "parting_C5–H6_Å": 3.09, "bonded": "C to 1 Si; C to 1 Ir and 1 Si; C to 1 Ir; H to 1 Ir"}}, "at_the_top": {"bonds_to_the_slab_Å": {"C1–Si(s)": [1.88], "C4–Si(s)": [1.92], "C4–Ir(s)": [2.15], "C5–Ir(s)": [2.09], "H6–Ir(s)": [1.79]}, "own_bonds_Å": {"C1–C3": 1.38, "C3–C4": 1.48, "C4–C5": 1.45, "C5–C7": 1.45, "C3–C9": 1.45, "C7–C9": 1.38}, "bader_charge_e": -1.41, "bader_charges_e": {"C1": -0.68, "C3": -0.01, "C4": -0.69, "C5": -0.17, "C7": -0.02, "C9": -0.02}, "work_function_eV": {"clean": 4.95, "with_it": 4.55}, "d_band_centre_of_the_bonded_atoms_when_clean_eV": -2.1, "largest_move_of_a_slab_atom_Å": 0.31, "wavenumbers_cm-1": "1095i 111 139 221 293 334 350 373 569 626 652 713 744 754 800 812 907 978 1000 1061 1064 1105 1184 1234 1316 1420 1461 3052 3102 3118", "structure_Å": "C1 0.00 0.00 1.96; H2 0.55 0.43 2.81; C3 -1.33 -0.33 2.11; C4 -2.17 -0.82 1.00; C5 -3.50 -0.30 1.24; H6 -4.70 -1.34 0.82; C7 -3.53 0.17 2.61; H8 -4.41 0.57 3.11; C9 -2.26 0.12 3.14; H10 -1.95 0.49 4.12; Si(s) 0.61 0.04 0.19; Ir(s) -1.64 -0.29 -1.02; Si(s) -1.86 -2.49 0.11; Ir(s) -4.22 0.76 -0.41; Ir(s) -5.83 -1.70 -0.52"}}, "run_times": ["a search for a fragment's poses with the learned potential PET-MAD (106 atoms): 1,157 s on 16 vCPUs (Intel Xeon).", "a search for a step's saddles with the learned potential PET-MAD (106 atoms): 1,073 s on 16 vCPUs (AMD EPYC).", "rev-vdW-DF2 search for a saddle and its ends in our DFT code, with the learned potential PET-MAD choosing the steps, 2 runs (106 atoms): 951 to 1,536 s each on 16 vCPUs (AMD EPYC, Intel Xeon).", "rev-vdW-DF2 relaxation of a slab in our DFT code (96 atoms): 55 s on 16 vCPUs (AMD EPYC).", "rev-vdW-DF2 single point on a slab in our DFT code, with a search for lower electronic states, 3 runs (96 to 106 atoms): 29 to 895 s each on 16 vCPUs (AMD EPYC, Intel Xeon).", "r²SCAN+rVV10 single point on a slab in our DFT code, with a search for lower electronic states, 2 runs (96 to 106 atoms): 116 to 183 s each on 16 vCPUs (AMD EPYC).", "optB88-vdW single point on a slab in our DFT code, with a search for lower electronic states, 2 runs (96 to 106 atoms): 31 to 46 s each on 16 vCPUs (AMD EPYC).", "RPBE single point on a slab in our DFT code, with a search for lower electronic states, 2 runs (96 to 106 atoms): 21 to 37 s each on 16 vCPUs (AMD EPYC).", "searches for saddles and their ends with a learned potential, and not DFT (106 atoms): 23 s on one shared H100.", "rev-vdW-DF2 force constants of an adsorbate by finite differences in our DFT code, 2 runs (106 atoms): 553 to 689 s each on 16 vCPUs (AMD EPYC)."]}